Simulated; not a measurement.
{"formula": "CaNb2O3(PO4)2", "space_group": "C2/c", "property": "band gap", "method": {"name": "HSE06, without phonons or spin–orbit coupling, but for the values that name the coupling", "program": "dft"}, "notes": ["Coordinates of k are in the reciprocal axes of the conventional cell."], "structure": {"cell": {"a": 14.952, "b": 10.811, "c": 5.231, "beta": 93.72}, "sites": [["Ca", "4e", 0, 0.106, 0.25], ["Nb", "8f", 0.1246, 0.3804, 0.2377], ["P", "8f", 0.1476, 0.1671, 0.7452], ["O", "4e", 0, 0.3327, 0.25], ["O", "8f", 0.0842, 0.0689, 0.6342], ["O", "8f", 0.1117, 0.4751, 0.9267], ["O", "8f", 0.1191, 0.2141, 0.006], ["O", "8f", 0.1495, 0.2752, 0.5526], ["O", "8f", 0.2439, 0.1155, 0.7862]], "relaxed_in": "r²SCAN", "starting_structure": "a calculated one from the Materials Project"}, "values": {"band_gap_eV": 4.15, "gap_type": "indirect, but nearly direct", "valence_top_at": "Γ", "conduction_bottom_at": "zone-boundary point k = (1, 0, 0)", "least_direct_gap_eV": 4.17, "least_direct_gap_at": "Γ", "band_gap_with_spin_orbit_eV": 4.15}, "ground_state": {"method": "r²SCAN", "program": "dft", "energy_above_hull_meV_per_atom": 0, "band_gap_eV": 3.11, "magnetic_order": "none"}, "notes_on_the_results": {"notes": ["Spin–orbit coupling doesn't change the gap in r²SCAN on this structure, and so is taken not to change HSE06's."], "on_the_method": {"known_error": "In our tests on 35 oxides of early transition metals to which it gave over 4 eV, HSE06's gap was always wider than the measured one, mostly an edge of absorption, by 1.0 eV on average."}}, "run_times": {"this_property": ["HSE06 single point with band energies (32 atoms, 12 k-points, bands at 2 k-points): 26 s on 16 vCPUs (AMD EPYC).", "r²SCAN+SOC single point with band energies (32 atoms, 30 k-points, with a search for the band edges over many further k-points): 36 s on 16 vCPUs (AMD EPYC).", "Together these used 17 vCPU-minutes.", "Of these, the runs added for a study of the band edges with spin–orbit coupling (methods run: r²SCAN+SOC) used 9.6 vCPU-minutes.", "A calculation may also rest on runs that weren't added for it."]}}